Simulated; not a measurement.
{"formula": "Tl3Mg2US6", "space_group": "C2/m", "property": "magnetic ordering temperature, exchange couplings and magnons", "method": {"name": "r²SCAN fit to collinear orders' energies, with a classical Monte Carlo", "program": "The DFT code and UppASD 6.0.2", "known_error": "Our tests had too few crystals with such spins to give its error."}, "notes": ["The couplings are from the energies of collinear orders, with the relaxed crystal held. 10 runs were made, in cells of up to 24 atoms. The k-meshes have 18 to 24 points.", "The Curie–Weiss temperature is much rougher than an ordering temperature, and can have the wrong sign where couplings compete.", "With the same couplings, quantum spins S would have mean-field and Curie–Weiss temperatures (S + 1)/S times as large as these classical ones.", "The remaining notes are on the crystal's structure and ground state.", "A partly filled 5f shell has several states in r²SCAN, and a calculation can end in one that is up to 0.1 eV per atom above the lowest, with another gap and another ranking of the magnetic orders.", "The ground state's moments on uranium are the spins alone, without the orbital moments that spin–orbit coupling brings. The real moments on uranium, and their order, may be quite different, or they may vanish.", "r²SCAN puts the filled 5f levels of uranium too high and the empty ones too low, so the real gap may be much wider than r²SCAN's.", "With spin–orbit coupling a gap in r²SCAN is usually too narrow, so it needn't be nearer the real one than the gap without.", "r²SCAN can choose the wrong magnetic order, or give one to a crystal that really has none."], "caution": "Some of these results are doubtful; see the notes after them.", "values": {"neel_temperature_K": null}, "structure": {"cell": {"a": 6.658, "b": 11.537, "c": 7.83, "beta": 106.38}, "sites": [["Tl", "2a", 0, 0, 0], ["Tl", "4g", 0, 0.3319, 0], ["Mg", "4h", 0, 0.1666, 0.5], ["U", "2d", 0, 0.5, 0.5], ["S", "4i", 0.2339, 0, 0.6933], ["S", "8j", 0.2291, 0.3349, 0.6911]], "relaxed_in": "r²SCAN", "starting_structure": "a calculated one from the Alexandria database"}, "ground_state": {"method": "r²SCAN", "program": "dft", "energy_above_hull_meV_per_atom": 0, "magnetic_order": "antiferromagnetic"}, "notes_on_the_results": {"notes": ["The fit is too poor for any of the figures below to be given as a value. Such a misfit comes from couplings of more than two spins, from orbitals that are filled differently in different orders, or from longer couplings than could be fitted.", "They are fitted to E = −Σ J e·e over pairs of unit vectors, so a positive J favours parallel spins. There are 4 couplings, out to 8.7 Å, which take in those of longer bonds. Of the couplings, 3 are too small to tell from none, and taken as none. The fit misses the energies by 0.46 meV per spin, where those energies span 2.9 meV per spin. The spins are U 1.0 μB, by the orders' net moments. Spin–orbit coupling is left out, and the functional describes the f moments of U badly, so what follows may be far from the truth.", "The chief couplings in meV, each with the first atom's number of such neighbours and how their spins lie: U–U −0.98 (2 at 8.73 Å, opposed).", "All of one atom's couplings add up to: U +1.95 meV. In such a sum each counts as positive where it favours this order. In the model, parallel spins lie 2.0 meV per spin above this order, with the structure held.", "In the model this order is stable against every small turn, so no spiral, canting or other order lies lower.", "In a classical Monte Carlo (UppASD) it orders at 0.25 K, against 7.6 K in mean field. Its couplings of over a twentieth of the strongest join the spins only into chains. The Monte Carlo's figure then rests on what little holds the order together, and on the shape of the sample that was simulated, so it isn't given as a value. Whether and where the real crystal orders would also depend on quantum fluctuations and on the anisotropy, which is left out. The Curie–Weiss temperature is −7.6 K for these classical spins.", "Magnons, by UppASD's linear spin-wave theory without anisotropy: their band is 3.9 meV wide, and long waves travel at 5.2 km/s in the fastest direction. The long waves' speed in the slowest direction couldn't be settled. But the long waves depend too much on distant couplings for that to be given as a value."]}, "run_times": {"this_property": ["r²SCAN single point, 10 runs (24 atoms, spin-polarised): from 10 s (18 k-points) to 17 s (24 k-points) on 16 vCPUs (Intel Xeon), summing to 2.3 min.", "UppASD, classical Heisenberg Monte Carlo temperature scan with the model's ground state and spin waves (2 spins and 2 couplings per cell, supercells of some thousands of spins): 21 s on 16 vCPUs (Intel Xeon).", "Together these used 42 vCPU-minutes."]}}